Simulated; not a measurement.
{"material": "amorphous Si₀.₇Zn₀.₃O₁.₇ on 3C-SiC", "family": "amorphous insulators on silicon, germanium and other cubic channels", "design": {"channel": "3C-SiC", "host": "Si", "guest": "Zn", "share": 0.3, "nitrogen": 0}, "what": "one periodic stack of amorphous Si₀.₇Zn₀.₃O₁.₇ and 3C-SiC(001), with two interfaces", "formula": "Zn11C60O81Si95", "method": "A stack is periodic, with two abrupt interfaces on 3C-SiC(001), and has no native oxide, interlayer, hydrogen or fixed charge. Both of the channel's faces end in Si. The insulator has just enough extra anions to take the electrons of the faces' cut bonds. The insulator was melted and quenched between the faces by the learned potential PET-MAD, with every mass set to 25 u, under restraints that keep the channel whole, its back bonds free of anions, the anions apart and the film unpolarised. Then r²SCAN relaxed it for up to about eight steps at one k-point, with the channel's inner planes held, and lined up the two sides by the potentials at their atoms. The insulator's edges are medians over 6 cells of the glass alone, which PET-MAD quenched and r²SCAN relaxed. They are from PBE0 with 1/ε∞ of exact exchange, in one snapshot of PET-MAD's zero-point and 300 K vibrations. The channel's edges are HSE06's at r²SCAN's lattice, with the valence edge raised as spin–orbit coupling raises r²SCAN's. The code is our DFT code, but for the channel's lattice and spin–orbit shift and the glass's ε∞, which are VASP's.", "check_against_measurements": {"summary": "This method failed its check, against internal photoemission from one group on 12 channels and photoemission from seven groups on silicon. Between channels, a change in the insulator's conduction edge over the channel's valence edge was 0.68 eV off (root mean square), where 0.5 was allowed and predicting no change gives 0.70. A change of insulator was 0.69 eV off for electrons, against 0.64, and 0.87 for holes, against 0.92. Without silica, both were about twice as far off as predicting no change. Against internal photoemission, the conduction edges of insulators other than silica lay 0.5 eV too low on silicon, on average, and 0.5 eV too high on germanium. Barriers for holes were 0.7 eV too high on average, and Al₂O₃'s and HfO₂'s on silicon 0.9 to 2.3 eV too high. Nine of the alloy channels weren't compared, SiGe among them. The channel's gap, which the barrier for electrons subtracts, is unchecked, as are the density, the permittivity and the bonds.", "properties": {}}, "caveats": ["The potential feels no long-range field, and it sets where the ions near the interface end up, and so the interface's dipole. Melting eight pairs again in r²SCAN moved their mean barriers by up to 0.7 eV, and the standard errors leave that out.", "A stack has a gap if r²SCAN gives it over 0.3 eV at its one k-point. The others are averaged in, and the mean is unsound if they are the majority.", "By our own rule, a cell is partly crystallised if its cations' strongest Bragg peak is over half a perfect crystal's. Glassy ones have 0.15 to 0.4 of it, and some lie between.", "The hybrid's gaps of these glasses can miss those of real films by about 2 eV either way. Silica's is 9.9 eV against a measured 8.9 (Afanas'ev and Stesmans, 2000)."], "against_photoemission": "This very pair wasn't compared. In the check's SiO₂ on 3C-SiC, the insulator's conduction edge over the channel's valence edge is within 0.1 eV of one group's measured value, and the barrier for holes is 1.09 eV above what follows from that group's gap of the insulator. This design may miss by another amount.", "this_stack": {"electron_barrier_ev": 2.407, "hole_barrier_ev": 2.973, "r2scan_gap_at_one_k_point_ev": 2.694}, "mean_of_all_stacks": {"electron_barrier_ev": 2.589, "hole_barrier_ev": 2.79, "percent_with_a_gap": 100.0}, "partly_crystallised": false, "strongest_bragg_peak_of_the_cations": 0.247, "mean_atom_of_the_channel_faces": {"bonds_to_insulator_anions": 2.05, "bonds_to_insulator_cations": 0.0, "bonds_along_the_face": 0.0, "share_with_under_four_bonds": 0.0}, "largest_force_left_ev_angstrom": 0.067, "quench_ps": 14.1, "structure_from_learned_potential": {"lattice_angstrom": [[8.708, 4.354, 0.0], [-4.354, 8.708, 0.0], [0.0, 0.0, 33.228]], "sites_fractional": [["Si", 0.9858, 0.9955, 0.3908], ["Si", 0.2958, 0.1033, 0.4034], ["Si", 0.2283, 0.4208, 0.3961], ["Si", 0.5167, 0.5041, 0.3899], ["Si", 0.3983, 0.8003, 0.3916], ["Si", 0.6957, 0.8992, 0.3909], ["Si", 0.5911, 0.1991, 0.3867], ["Si", 0.8722, 0.2816, 0.396], ["Si", 0.8069, 0.6014, 0.3918], ["Si", 0.1039, 0.7023, 0.3904], ["C", 0.247, 0.254, 0.366], ["C", 0.3442, 0.9545, 0.3634], ["C", 0.4544, 0.6534, 0.3595], ["C", 0.5515, 0.3535, 0.357], ["C", 0.6477, 0.0463, 0.3581], ["C", 0.7516, 0.7492, 0.3599], ["C", 0.8565, 0.4448, 0.3629], ["C", 0.9413, 0.1491, 0.3605], ["C", 0.0468, 0.8496, 0.3595], ["C", 0.1576, 0.5532, 0.3597], ["Si", 0.0992, 0.2028, 0.3301], ["Si", 0.1997, 0.9026, 0.3283], ["Si", 0.3037, 0.6018, 0.3267], ["Si", 0.3959, 0.2999, 0.3282], ["Si", 0.4938, 0.9993, 0.3279], ["Si", 0.6018, 0.7012, 0.3268], ["Si", 0.7038, 0.4003, 0.3269], ["Si", 0.7972, 0.0987, 0.3264], ["Si", 0.8997, 0.7993, 0.3267], ["Si", 0.005, 0.4972, 0.3286], ["C", 0.15, 0.05, 0.2948], ["C", 0.45, 0.15, 0.2948], ["C", 0.35, 0.45, 0.2948], ["C", 0.65, 0.55, 0.2948], ["C", 0.55, 0.85, 0.2948], ["C", 0.85, 0.95, 0.2948], ["C", 0.75, 0.25, 0.2948], ["C", 0.05, 0.35, 0.2948], ["C", 0.95, 0.65, 0.2948], ["C", 0.25, 0.75, 0.2948], ["Si", 0.0, 0.0, 0.2621], ["Si", 0.3, 0.1, 0.2621], ["Si", 0.2, 0.4, 0.2621], ["Si", 0.5, 0.5, 0.2621], ["Si", 0.4, 0.8, 0.2621], ["Si", 0.7, 0.9, 0.2621], ["Si", 0.6, 0.2, 0.2621], ["Si", 0.9, 0.3, 0.2621], ["Si", 0.8, 0.6, 0.2621], ["Si", 0.1, 0.7, 0.2621], ["C", 0.25, 0.25, 0.2293], ["C", 0.35, 0.95, 0.2293], ["C", 0.45, 0.65, 0.2293], ["C", 0.55, 0.35, 0.2293], ["C", 0.65, 0.05, 0.2293], ["C", 0.75, 0.75, 0.2293], ["C", 0.85, 0.45, 0.2293], ["C", 0.95, 0.15, 0.2293], ["C", 0.05, 0.85, 0.2293], ["C", 0.15, 0.55, 0.2293], ["Si", 0.1, 0.2, 0.1966], ["Si", 0.2, 0.9, 0.1966], ["Si", 0.3, 0.6, 0.1966], ["Si", 0.4, 0.3, 0.1966], ["Si", 0.5, 1.0, 0.1966], ["Si", 0.6, 0.7, 0.1966], ["Si", 0.7, 0.4, 0.1966], ["Si", 0.8, 0.1, 0.1966], ["Si", 0.9, 0.8, 0.1966], ["Si", 1.0, 0.5, 0.1966], ["C", 0.15, 0.05, 0.1638], ["C", 0.45, 0.15, 0.1638], ["C", 0.35, 0.45, 0.1638], ["C", 0.65, 0.55, 0.1638], ["C", 0.55, 0.85, 0.1638], ["C", 0.85, 0.95, 0.1638], ["C", 0.75, 0.25, 0.1638], ["C", 0.05, 0.35, 0.1638], ["C", 0.95, 0.65, 0.1638], ["C", 0.25, 0.75, 0.1638], ["Si", 0.0, 0.0, 0.131], ["Si", 0.3, 0.1, 0.131], ["Si", 0.2, 0.4, 0.131], ["Si", 0.5, 0.5, 0.131], ["Si", 0.4, 0.8, 0.131], ["Si", 0.7, 0.9, 0.131], ["Si", 0.6, 0.2, 0.131], ["Si", 0.9, 0.3, 0.131], ["Si", 0.8, 0.6, 0.131], ["Si", 0.1, 0.7, 0.131], ["C", 0.25, 0.25, 0.0983], ["C", 0.35, 0.95, 0.0983], ["C", 0.45, 0.65, 0.0983], ["C", 0.55, 0.35, 0.0983], ["C", 0.65, 0.05, 0.0983], ["C", 0.75, 0.75, 0.0983], ["C", 0.85, 0.45, 0.0983], ["C", 0.95, 0.15, 0.0983], ["C", 0.05, 0.85, 0.0983], ["C", 0.15, 0.55, 0.0983], ["Si", 0.1027, 0.2011, 0.0631], ["Si", 0.2022, 0.8994, 0.0665], ["Si", 0.2988, 0.598, 0.0664], ["Si", 0.3954, 0.2982, 0.0642], ["Si", 0.498, 0.0005, 0.0661], ["Si", 0.601, 0.7003, 0.0664], ["Si", 0.7033, 0.4019, 0.0645], ["Si", 0.8002, 0.1029, 0.0664], ["Si", 0.8974, 0.8028, 0.0666], ["Si", 0.9952, 0.5005, 0.0633], ["C", 0.1572, 0.0455, 0.0318], ["C", 0.4452, 0.1462, 0.0309], ["C", 0.3439, 0.4504, 0.0317], ["C", 0.6521, 0.554, 0.0317], ["C", 0.55, 0.8502, 0.0349], ["C", 0.8494, 0.9539, 0.0348], ["C", 0.752, 0.2497, 0.0319], ["C", 0.0462, 0.3514, 0.0263], ["C", 0.9416, 0.6569, 0.0323], ["C", 0.2499, 0.7481, 0.035], ["Si", 0.0034, 0.9905, 0.003], ["Si", 0.3103, 0.0637, 0.9961], ["Si", 0.1916, 0.4328, 0.9953], ["Si", 0.4994, 0.497, 0.0019], ["Si", 0.4057, 0.782, 0.0037], ["Si", 0.6937, 0.9187, 0.0035], ["Si", 0.5976, 0.2033, 0.0015], ["Si", 0.8985, 0.2687, 0.9943], ["Si", 0.7867, 0.6378, 0.9978], ["Si", 0.0949, 0.7135, 0.0035], ["O", 0.4445, 0.7981, 0.5473], ["O", 0.5973, 0.0933, 0.7396], ["Si", 0.9111, 0.3094, 0.4865], ["O", 0.0477, 0.2724, 0.8139], ["Zn", 0.1639, 0.3493, 0.7738], ["O", 0.9426, 0.2572, 0.4405], ["O", 0.7451, 0.1451, 0.6752], ["Si", 0.4174, 0.036, 0.6461], ["O", 0.6605, 0.5503, 0.4138], ["O", 0.2372, 0.3338, 0.5917], ["Zn", 0.3058, 0.6073, 0.8351], ["O", 0.097, 0.9716, 0.7054], ["O", 0.5317, 0.4013, 0.8321], ["O", 0.7518, 0.6004, 0.5482], ["Si", 0.2229, 0.0763, 0.7138], ["O", 0.2503, 0.6044, 0.6072], ["O", 0.716, 0.7184, 0.4788], ["O", 0.6737, 0.3632, 0.6339], ["O", 0.2354, 0.3744, 0.9521], ["Si", 0.0396, 0.8266, 0.5269], ["Si", 0.6829, 0.1948, 0.6326], ["O", 0.5029, 0.666, 0.8122], ["O", 0.6272, 0.3048, 0.5557], ["O", 0.3618, 0.9147, 0.9777], ["Si", 0.3313, 0.904, 0.5637], ["O", 0.5262, 0.1394, 0.6264], ["Si", 0.0383, 0.8218, 0.693], ["O", 0.8139, 0.2036, 0.5112], ["O", 0.1316, 0.4294, 0.4342], ["Si", 0.5114, 0.3857, 0.5322], ["O", 0.148, 0.2316, 0.8889], ["O", 0.4991, 0.9384, 0.6784], ["O", 0.1657, 0.828, 0.5688], ["O", 0.5823, 0.3342, 0.7054], ["Si", 0.8372, 0.706, 0.5778], ["O", 0.8127, 0.5656, 0.9554], ["O", 0.25, 0.7483, 0.4151], ["Si", 0.5006, 0.6877, 0.7613], ["O", 0.894, 0.4721, 0.8863], ["O", 0.7671, 0.5193, 0.8177], ["Zn", 0.5534, 0.6739, 0.578], ["O", 0.8953, 0.3661, 0.5689], ["O", 0.7385, 0.7856, 0.9776], ["O", 0.5488, 0.8496, 0.4157], ["Si", 0.2689, 0.2526, 0.9207], ["O", 0.8397, 0.9485, 0.4147], ["Si", 0.6068, 0.522, 0.8063], ["O", 0.5429, 0.0403, 0.4918], ["O", 0.4142, 0.4294, 0.6461], ["Zn", 0.7321, 0.7223, 0.6687], ["O", 0.5467, 0.3501, 0.9794], ["Zn", 0.0754, 0.5551, 0.4705], ["O", 0.3818, 0.46, 0.4156], ["Si", 0.5016, 0.9672, 0.727], ["O", 0.0492, 0.8515, 0.9782], ["O", 0.4451, 0.4911, 0.5674], ["O", 0.4136, 0.2803, 0.8977], ["Zn", 0.8856, 0.6315, 0.8545], ["O", 0.1816, 0.7903, 0.8016], ["O", 0.4527, 0.6415, 0.9786], ["Si", 0.0462, 0.891, 0.8178], ["O", 0.8323, 0.3161, 0.9516], ["O", 0.0864, 0.7073, 0.7273], ["O", 0.7123, 0.7418, 0.6082], ["Si", 0.0469, 0.1689, 0.8541], ["O", 0.1238, 0.7883, 0.651], ["O", 0.9674, 0.9503, 0.7798], ["O", 0.347, 0.6889, 0.7439], ["O", 0.0669, 0.6753, 0.5111], ["Si", 0.7842, 0.2524, 0.5582], ["O", 0.9563, 0.6537, 0.4153], ["Si", 0.569, 0.4367, 0.6664], ["O", 0.7749, 0.1407, 0.5948], ["O", 0.5678, 0.83, 0.7475], ["O", 0.4596, 0.1536, 0.4112], ["O", 0.3557, 0.9417, 0.6103], ["O", 0.6337, 0.4397, 0.9049], ["O", 0.8788, 0.8182, 0.6863], ["O", 0.9622, 0.1239, 0.977], ["Si", 0.3313, 0.4567, 0.6052], ["O", 0.58, 0.4885, 0.4992], ["Si", 0.3999, 0.1149, 0.498], ["O", 0.8151, 0.2529, 0.7471], ["Si", 0.1277, 0.7136, 0.6086], ["O", 0.978, 0.6474, 0.5987], ["O", 0.8502, 0.469, 0.4831], ["Si", 0.7255, 0.5719, 0.4998], ["O", 0.2961, 0.1136, 0.6707], ["Zn", 0.1055, 0.1184, 0.476], ["O", 0.1532, 0.2044, 0.737], ["O", 0.8947, 0.8349, 0.5519], ["Si", 0.6908, 0.2119, 0.7182], ["Si", 0.488, 0.4185, 0.8808], ["O", 0.1225, 0.0453, 0.4152], ["O", 0.3799, 0.543, 0.8822], ["Si", 0.1937, 0.6845, 0.7631], ["Zn", 0.8501, 0.3439, 0.8371], ["O", 0.4084, 0.2774, 0.5115], ["O", 0.1372, 0.5808, 0.9775], ["O", 0.5972, 0.5947, 0.6744], ["O", 0.2956, 0.1112, 0.4586], ["O", 0.7186, 0.2489, 0.4138], ["O", 0.1116, 0.0186, 0.8437], ["O", 0.193, 0.5365, 0.7878], ["O", 0.2817, 0.1274, 0.9523], ["O", 0.3435, 0.9999, 0.7404], ["Zn", 0.6057, 0.8668, 0.4882], ["Zn", 0.9523, 0.1289, 0.7618], ["O", 0.0575, 0.9538, 0.4997], ["O", 0.6467, 0.059, 0.9782], ["O", 0.962, 0.7943, 0.8478], ["O", 0.8854, 0.1768, 0.864], ["Zn", 0.0801, 0.3365, 0.563], ["Si", 0.7899, 0.4444, 0.923], ["O", 0.0661, 0.2985, 0.5048], ["O", 0.5881, 0.5443, 0.7574], ["O", 0.3136, 0.0352, 0.5345]]}, "structure_after_r2scan": {"lattice_angstrom": [[8.708, 4.354, 0.0], [-4.354, 8.708, 0.0], [0.0, 0.0, 33.228]], "sites_fractional": [["Si", 0.9876, 0.9961, 0.3908], ["Si", 0.3008, 0.0985, 0.4026], ["Si", 0.228, 0.418, 0.3963], ["Si", 0.5161, 0.5028, 0.3896], ["Si", 0.4004, 0.7988, 0.3916], ["Si", 0.6978, 0.8995, 0.3905], ["Si", 0.5926, 0.2003, 0.387], ["Si", 0.8748, 0.2803, 0.3955], ["Si", 0.8066, 0.6002, 0.3916], ["Si", 0.1064, 0.7024, 0.3901], ["C", 0.2478, 0.2519, 0.3659], ["C", 0.3471, 0.9529, 0.3633], ["C", 0.4551, 0.6527, 0.3595], ["C", 0.5521, 0.3531, 0.357], ["C", 0.6481, 0.0468, 0.3584], ["C", 0.7527, 0.7489, 0.3599], ["C", 0.8576, 0.4442, 0.3629], ["C", 0.9427, 0.1482, 0.3602], ["C", 0.048, 0.8497, 0.3597], ["C", 0.1581, 0.5521, 0.3599], ["Si", 0.1, 0.2022, 0.3301], ["Si", 0.2006, 0.9023, 0.3283], ["Si", 0.3037, 0.6014, 0.3268], ["Si", 0.3964, 0.2998, 0.3283], ["Si", 0.4954, 0.9994, 0.3278], ["Si", 0.6022, 0.701, 0.3268], ["Si", 0.704, 0.4, 0.327], ["Si", 0.7979, 0.0988, 0.3264], ["Si", 0.9006, 0.7995, 0.3268], ["Si", 0.0055, 0.4974, 0.3286], ["C", 0.15, 0.05, 0.2948], ["C", 0.45, 0.15, 0.2948], ["C", 0.35, 0.45, 0.2948], ["C", 0.65, 0.55, 0.2948], ["C", 0.55, 0.85, 0.2948], ["C", 0.85, 0.95, 0.2948], ["C", 0.75, 0.25, 0.2948], ["C", 0.05, 0.35, 0.2948], ["C", 0.95, 0.65, 0.2948], ["C", 0.25, 0.75, 0.2948], ["Si", 0.0, 0.0, 0.2621], ["Si", 0.3, 0.1, 0.2621], ["Si", 0.2, 0.4, 0.2621], ["Si", 0.5, 0.5, 0.2621], ["Si", 0.4, 0.8, 0.2621], ["Si", 0.7, 0.9, 0.2621], ["Si", 0.6, 0.2, 0.2621], ["Si", 0.9, 0.3, 0.2621], ["Si", 0.8, 0.6, 0.2621], ["Si", 0.1, 0.7, 0.2621], ["C", 0.25, 0.25, 0.2293], ["C", 0.35, 0.95, 0.2293], ["C", 0.45, 0.65, 0.2293], ["C", 0.55, 0.35, 0.2293], ["C", 0.65, 0.05, 0.2293], ["C", 0.75, 0.75, 0.2293], ["C", 0.85, 0.45, 0.2293], ["C", 0.95, 0.15, 0.2293], ["C", 0.05, 0.85, 0.2293], ["C", 0.15, 0.55, 0.2293], ["Si", 0.1, 0.2, 0.1966], ["Si", 0.2, 0.9, 0.1966], ["Si", 0.3, 0.6, 0.1966], ["Si", 0.4, 0.3, 0.1966], ["Si", 0.5, 1.0, 0.1966], ["Si", 0.6, 0.7, 0.1966], ["Si", 0.7, 0.4, 0.1966], ["Si", 0.8, 0.1, 0.1966], ["Si", 0.9, 0.8, 0.1966], ["Si", 1.0, 0.5, 0.1966], ["C", 0.15, 0.05, 0.1638], ["C", 0.45, 0.15, 0.1638], ["C", 0.35, 0.45, 0.1638], ["C", 0.65, 0.55, 0.1638], ["C", 0.55, 0.85, 0.1638], ["C", 0.85, 0.95, 0.1638], ["C", 0.75, 0.25, 0.1638], ["C", 0.05, 0.35, 0.1638], ["C", 0.95, 0.65, 0.1638], ["C", 0.25, 0.75, 0.1638], ["Si", 0.0, 0.0, 0.131], ["Si", 0.3, 0.1, 0.131], ["Si", 0.2, 0.4, 0.131], ["Si", 0.5, 0.5, 0.131], ["Si", 0.4, 0.8, 0.131], ["Si", 0.7, 0.9, 0.131], ["Si", 0.6, 0.2, 0.131], ["Si", 0.9, 0.3, 0.131], ["Si", 0.8, 0.6, 0.131], ["Si", 0.1, 0.7, 0.131], ["C", 0.25, 0.25, 0.0983], ["C", 0.35, 0.95, 0.0983], ["C", 0.45, 0.65, 0.0983], ["C", 0.55, 0.35, 0.0983], ["C", 0.65, 0.05, 0.0983], ["C", 0.75, 0.75, 0.0983], ["C", 0.85, 0.45, 0.0983], ["C", 0.95, 0.15, 0.0983], ["C", 0.05, 0.85, 0.0983], ["C", 0.15, 0.55, 0.0983], ["Si", 0.1026, 0.2006, 0.0633], ["Si", 0.2025, 0.8989, 0.0665], ["Si", 0.2985, 0.5975, 0.0662], ["Si", 0.3957, 0.2979, 0.0642], ["Si", 0.4984, 0.9996, 0.0662], ["Si", 0.6016, 0.6998, 0.0662], ["Si", 0.7033, 0.4012, 0.0646], ["Si", 0.8004, 0.1019, 0.0665], ["Si", 0.8974, 0.8023, 0.0666], ["Si", 0.9958, 0.5005, 0.0635], ["C", 0.1574, 0.0451, 0.0322], ["C", 0.4459, 0.1455, 0.0315], ["C", 0.3434, 0.4491, 0.0314], ["C", 0.6533, 0.5529, 0.0315], ["C", 0.5501, 0.8495, 0.0351], ["C", 0.8497, 0.9531, 0.0348], ["C", 0.7518, 0.2485, 0.0325], ["C", 0.046, 0.3512, 0.0268], ["C", 0.9424, 0.6564, 0.0326], ["C", 0.25, 0.7477, 0.0351], ["Si", 0.004, 0.99, 0.0034], ["Si", 0.3116, 0.0631, 0.9974], ["Si", 0.1898, 0.4312, 0.9954], ["Si", 0.4995, 0.4968, 0.0022], ["Si", 0.4057, 0.782, 0.004], ["Si", 0.694, 0.9169, 0.0037], ["Si", 0.5981, 0.2019, 0.0019], ["Si", 0.899, 0.2675, 0.9959], ["Si", 0.7894, 0.6362, 0.998], ["Si", 0.0955, 0.7129, 0.0037], ["O", 0.4579, 0.7666, 0.5499], ["O", 0.6215, 0.0535, 0.7386], ["Si", 0.9291, 0.2888, 0.4857], ["O", 0.0658, 0.232, 0.8123], ["Zn", 0.186, 0.3213, 0.7749], ["O", 0.9483, 0.2481, 0.4389], ["O", 0.7689, 0.1105, 0.6743], ["Si", 0.4402, 0.0104, 0.6457], ["O", 0.66, 0.5496, 0.4134], ["O", 0.2574, 0.302, 0.5925], ["Zn", 0.3318, 0.6414, 0.8394], ["O", 0.1206, 0.9471, 0.7038], ["O", 0.5399, 0.3847, 0.835], ["O", 0.7674, 0.5765, 0.5496], ["Si", 0.2494, 0.0459, 0.7143], ["O", 0.2682, 0.5719, 0.6076], ["O", 0.7347, 0.6945, 0.4799], ["O", 0.6996, 0.3335, 0.6348], ["O", 0.2224, 0.3722, 0.9511], ["Si", 0.0513, 0.8041, 0.5303], ["Si", 0.7076, 0.1654, 0.6321], ["O", 0.5317, 0.6459, 0.8107], ["O", 0.6476, 0.2805, 0.5566], ["O", 0.3615, 0.9146, 0.9783], ["Si", 0.3468, 0.8759, 0.5648], ["O", 0.5504, 0.1112, 0.6255], ["Si", 0.0617, 0.7952, 0.694], ["O", 0.8296, 0.1839, 0.5101], ["O", 0.1325, 0.4246, 0.4346], ["Si", 0.5304, 0.3572, 0.5323], ["O", 0.1638, 0.2157, 0.8872], ["O", 0.5217, 0.9064, 0.6762], ["O", 0.1815, 0.7993, 0.5707], ["O", 0.6032, 0.2943, 0.7051], ["Si", 0.8538, 0.6776, 0.5807], ["O", 0.8239, 0.5668, 0.9552], ["O", 0.2519, 0.7486, 0.4149], ["Si", 0.5244, 0.6499, 0.7594], ["O", 0.905, 0.4498, 0.8881], ["O", 0.7841, 0.4831, 0.8189], ["Zn", 0.5712, 0.6455, 0.579], ["O", 0.9188, 0.3396, 0.5681], ["O", 0.7379, 0.783, 0.9782], ["O", 0.5522, 0.8468, 0.416], ["Si", 0.2723, 0.2507, 0.9218], ["O", 0.8417, 0.9475, 0.4146], ["Si", 0.6235, 0.4939, 0.8078], ["O", 0.5618, 0.0142, 0.4917], ["O", 0.4397, 0.4025, 0.6458], ["Zn", 0.7543, 0.6901, 0.6714], ["O", 0.5466, 0.3491, 0.9802], ["Zn", 0.0608, 0.5561, 0.4672], ["O", 0.3815, 0.4597, 0.4153], ["Si", 0.5254, 0.9291, 0.725], ["O", 0.0496, 0.8511, 0.9786], ["O", 0.4624, 0.4613, 0.5674], ["O", 0.4186, 0.2859, 0.9008], ["Zn", 0.9076, 0.5996, 0.8522], ["O", 0.2224, 0.7608, 0.8032], ["O", 0.4526, 0.6414, 0.979], ["Si", 0.08, 0.8616, 0.8192], ["O", 0.8285, 0.3138, 0.9537], ["O", 0.1098, 0.6875, 0.7297], ["O", 0.7282, 0.707, 0.6113], ["Si", 0.0671, 0.1389, 0.8543], ["O", 0.1471, 0.7536, 0.6527], ["O", 0.0079, 0.921, 0.7803], ["O", 0.3696, 0.6488, 0.7433], ["O", 0.0757, 0.6551, 0.5128], ["Si", 0.8051, 0.2284, 0.5576], ["O", 0.9581, 0.6524, 0.4154], ["Si", 0.593, 0.4029, 0.6674], ["O", 0.799, 0.1149, 0.5938], ["O", 0.5934, 0.7884, 0.743], ["O", 0.4602, 0.1579, 0.4118], ["O", 0.3681, 0.921, 0.6108], ["O", 0.6423, 0.4428, 0.906], ["O", 0.902, 0.7883, 0.6873], ["O", 0.9632, 0.1242, 0.9777], ["Si", 0.3519, 0.4256, 0.6054], ["O", 0.5989, 0.462, 0.4999], ["Si", 0.4169, 0.0853, 0.4978], ["O", 0.838, 0.2144, 0.7466], ["Si", 0.1465, 0.6817, 0.6098], ["O", 0.9955, 0.6174, 0.6007], ["O", 0.8695, 0.4507, 0.4846], ["Si", 0.7418, 0.5488, 0.5013], ["O", 0.3258, 0.0903, 0.6724], ["Zn", 0.1218, 0.0886, 0.4767], ["O", 0.1843, 0.172, 0.7391], ["O", 0.9088, 0.8112, 0.5565], ["Si", 0.7147, 0.1736, 0.7176], ["Si", 0.4962, 0.4188, 0.8827], ["O", 0.1255, 0.0432, 0.4159], ["O", 0.3966, 0.5495, 0.8827], ["Si", 0.218, 0.6493, 0.7638], ["Zn", 0.8621, 0.3125, 0.8424], ["O", 0.4284, 0.2479, 0.5116], ["O", 0.1383, 0.5805, 0.9779], ["O", 0.6239, 0.5583, 0.6788], ["O", 0.3111, 0.0766, 0.459], ["O", 0.7213, 0.2489, 0.4137], ["O", 0.1368, 0.9874, 0.8472], ["O", 0.2037, 0.506, 0.7877], ["O", 0.2875, 0.1294, 0.9539], ["O", 0.3678, 0.959, 0.7394], ["Zn", 0.6242, 0.8434, 0.4844], ["Zn", 0.9834, 0.1034, 0.7641], ["O", 0.0684, 0.9336, 0.5041], ["O", 0.6468, 0.0574, 0.9789], ["O", 0.0007, 0.7539, 0.8465], ["O", 0.9057, 0.1425, 0.8648], ["Zn", 0.1039, 0.3046, 0.5616], ["Si", 0.797, 0.4419, 0.9248], ["O", 0.083, 0.2667, 0.5036], ["O", 0.6051, 0.5023, 0.7587], ["O", 0.3325, 0.005, 0.5346]]}, "definitions": "The barrier for holes is the channel's valence edge less the insulator's, and that for electrons is the insulator's conduction edge less the channel's. By our own rule, the glass's valence edge passes over one filled level for every 20 anions, which in oxides usually puts it 0.2 to 0.7 eV under the highest, and with nitrogen can put it further. Its conduction edge passes over up to as many empty levels that are spread over fewer than ten atoms.", "run_times": ["r²SCAN and HSE06 on the channel's crystal in our DFT code (8 atoms): 9 s on 16 vCPUs (AMD EPYC).", "melt, quench and vibrations of the glass with PET-MAD, 6 runs (119 atoms): 2,493 to 3,565 s each on 4 vCPUs (AMD EPYC).", "r²SCAN relaxation of the glass in our DFT code, 6 runs (119 atoms): 314 to 859 s each on 16 vCPUs (AMD EPYC).", "levels of the glass in our DFT code, once with HSE06 and twice with dielectric-dependent PBE0, 6 runs (119 atoms): 268 to 503 s each on 16 vCPUs (AMD EPYC, Intel Xeon).", "melt and quench of the insulator on the channel with PET-MAD, 10 runs (247 atoms): 660 to 1,842 s each on 16 vCPUs (AMD EPYC, Intel Xeon).", "r²SCAN relaxation of the stack in our DFT code, 10 runs (247 atoms): 121 to 263 s each on 16 vCPUs (AMD EPYC, Intel Xeon)."]}